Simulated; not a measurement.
{"formula": "MgZn3Te4", "space_group": "I-42m", "property": "surface energy and band edges", "of": {"face": "(1 0 2)", "termination": "MgZn3Te4, with MgZn3Te4 at 2.18 Å beneath it as cut"}, "method": {"name": "r²SCAN+rVV10 on a slab, with HSE06 for the band edges that are marked so", "program": "dft", "known_error": "In our tests on ten faces, ionisation energies were on average 0.4 eV off in HSE06 and 0.8 in r²SCAN, and up to 1.1 and 1.7 too low (MgO), and seven faces' affinities 0.3 and 0.4 eV off on average, and up to 0.9 and 1.2; the surface energy is untested."}, "notes": ["The cut breaks 5.6 Zn–Te (2.64 to 2.65 Å) and 1.9 Mg–Te (2.76 Å) bonds per nm², for the two new faces together.", "The slab is bare and stoichiometric. A learned potential (PET-OMat) chose its cut and starting positions, from which r²SCAN+rVV10 relaxed it, with its middle held. A reconstruction may have been missed.", "The remaining notes are on the crystal's structure and ground state.", "The gap in r²SCAN+rVV10 is typically 20 to 30% too narrow, by our tests.", "With spin–orbit coupling a gap in r²SCAN+rVV10 is usually too narrow, so it needn't be nearer the real one than the gap without."], "structure": {"cell": {"a": 6.179, "c": 12.318}, "sites": [["Mg", "2a", 0, 0, 0], ["Zn", "2b", 0, 0, 0.5], ["Zn", "4d", 0, 0.5, 0.25], ["Te", "8i", 0.2409, 0.2409, 0.3713]], "relaxed_in": "r²SCAN+rVV10", "starting_structure": "a calculated one from the Alexandria database", "slab": {"atoms": 64, "thickness_A": 17.4, "surface_cell": {"a": 6.18, "b": 17.45, "gamma": 90.0}}}, "values": {"surface_energy_J_per_m2": 0.44, "ionisation_energy_eV": 5.57, "electron_affinity_eV": 3.56, "ionisation_energy_hse06_eV": 5.82, "electron_affinity_hse06_eV": 3.36, "gap_at_face_eV": 2.01, "tensile_surface_stress_averaged_over_directions_N_per_m": 0.3, "outer_atoms_move_out_from_slab_middle_A": {"Te": 0.2, "Zn": -0.56, "Mg": -0.47}}, "ground_state": {"method": "r²SCAN+rVV10", "program": "dft", "energy_above_hull_meV_per_atom": 14, "magnetic_order": "none"}, "notes_on_the_results": {"notes": ["The values leave out spin–orbit coupling, which takes the crystal's gap from 2.01 to 1.74 eV, and can move both band edges."]}, "run_times": {"this_property": ["The learned potential PET-OMat, first guess at the structure, which DFT may not use (8 atoms): 6 s on 4 vCPUs (AMD EPYC).", "The learned potential PET-OMat, screening and relaxations of candidate slabs, 3 runs (at most 128 atoms): from 25 s (1 face) to 4.4 min (13 faces) on 16 vCPUs, summing to 5.3 min.", "r²SCAN+rVV10 single point (40 atoms, 9 k-points, cell with vacuum): 4 s on one H100 GPU.", "r²SCAN+rVV10 single point, 9 runs: from 8 s (8 atoms, 4×4×4 k-mesh) to 81 s (40 atoms, 8 k-points, cell with vacuum) on 4 vCPUs, summing to 5.8 min.", "r²SCAN+rVV10 single point, 3 runs (cell with vacuum): from 24 s (32 atoms, 16 k-points) to 73 s (64 atoms, 8 k-points) on 16 vCPUs (AMD EPYC), summing to 2.1 min.", "r²SCAN+rVV10 relaxation in a fixed cell, 6 runs (cell with vacuum): from 14 s (32 atoms, 9 k-points, 2 steps) to 46 s (64 atoms, 3 k-points, 4 steps) on 16 vCPUs (AMD EPYC), summing to 2.8 min.", "r²SCAN+rVV10 single point with band energies, 3 runs (cell with vacuum): from 38 s (32 atoms, 16 k-points, bands at 16 k-points) to 3.7 min (64 atoms, 8 k-points, bands at 14 k-points) on 16 vCPUs (AMD EPYC), summing to 5.2 min.", "r²SCAN+rVV10 single point with band energies, 2 runs (8 atoms, bands at 1 k-point): 9 s (32 k-points) and 12 s (75 k-points) on 4 vCPUs.", "HSE06 single point with band energies (8 atoms, 75 k-points, bands at 4 k-points): 42 s on 16 vCPUs (Intel Xeon 6975P-C).", "HSE06 single point, 3 runs (cell with vacuum): from 4.4 min (24 atoms, 4 k-points) to 41 min (40 atoms, 2 k-points) on 16 vCPUs (AMD EPYC), summing to 51 min.", "Together these used 18 vCPU-hours and 4 s of an H100.", "These runs were for 3 cuts of its faces together."]}}